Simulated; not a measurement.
{"step": "Hacac* → acac* + H*", "abbreviations": {"Hacac": "acetylacetone (enol), C5H8O2", "acac": "acetylacetonate, C5H7O2"}, "face": "Mo(110)", "about": "Part of a network of reactions for the thermal atomic layer deposition of Mo on itself. The slab was cut from the crystal at rev-vdW-DF2's lattice (a = 3.149 Å), and is 6.7 Å thick, with its lowest 50% of atoms held. In rev-vdW-DF2's tests of this slab with Cl, CO and an adatom, a finer k-mesh than the energies' moved an energy of adsorption by up to 0.03 eV (1.5%), a wider cell (where the site was the same) by 0.02 eV (0.8%), and more held layers by 0.02 eV (0.9%), where the percentages are of those energies' mean size. ", "method": "Plane-wave PAW DFT in our DFT code. rev-vdW-DF2 made the structures and vibrations, from starts that learned potentials proposed, and r²SCAN+rVV10, optB88-vdW and RPBE are single points on those structures. optB88-vdW is close kin to rev-vdW-DF2, so their agreement shows little, and RPBE has no dispersion, so it binds large fragments too weakly. A star marks what is adsorbed. Each fragment is alone in its cell on a clean face, where a film that grows is crowded and rough. Energies are electronic, with no zero-point energy unless they say so. The slab is Mo64, with its lowest 32 atoms held, in a cell of 1.12 nm² by 25 Å, with a dipole correction. Its k-mesh is 2×2 shifted for structures and 3×3 for energies, which are extrapolated from a Gaussian smearing of 0.2 eV. Each energy had a search for lower electronic states. rev-vdW-DF2's also tested for a magnet, and the other methods have spin only where it found one. Wavenumbers are with the slab held still, so by the reduced mass the stretch of a bond to one of its atoms is too low, by up to about half where that atom is much the lighter. Reactants and products are each at their lowest found, and apart, from runs that aren't among those timed here. Free molecules and solids were relaxed in rev-vdW-DF2 too, in cells and meshes of their own, and each method has one cutoff for them and the slab. Atoms count as bonded within 1.22 times the sum of their covalent radii plus 0.1 Å, and hollows of different stacking aren't told apart.", "search": "The learned potential PET-MAD began 18 scans and 40 guesses with the bonds half made, and refined the lowest, which it also tried at 24 other places. Another learned potential climbed from 32 copies of the lowest tops. DFT tried 4 of the lowest paths, and a lower one may exist. Moves between sites and conformers are taken to be faster than the step. One calculator jumped between all these structures, which is the likely cause of any warning on its trajectory's energy.", "known_errors": ["Against 15 barriers of small molecules on Ru, Rh, Ir and NiAl, derived from measurements (three are those of functionals that match molecular beams, one of them RPBE), the mean absolute error was 0.41 eV (46% of the mean size) in rev-vdW-DF2, 0.50 (55%) in r²SCAN+rVV10, 0.35 (39%) in optB88-vdW and 0.16 (18%) in RPBE. On average rev-vdW-DF2 put the 7 from the gas 0.56 eV (77%) too low, the 5 splittings on the surface 0.29 eV (31%) too low and the 3 recombinations 0.28 eV (22%) too high. In rev-vdW-DF2, 29 differences between them of over 0.2 eV (0.87 on average) were 58% off, and 86% had the right sign. So rev-vdW-DF2 missed our pass mark (0.2 eV and 25%, with differences under 50% off and 85% right in sign). RPBE met it. Trends between faces are barely tested. No measured case had a halogen, a precursor or a large ligand, or was on Mo or a silicide.", "A random 162 steps were searched again on PET-MAD alone, about three times as hard and from another seed. In rev-vdW-DF2 its top was over 0.1 eV lower (about 14% of a typical barrier) in 24, and that much higher in 11. Only 10 of the lower ones were converged saddles that lead to the products, and those were at most 0.5 eV lower.", "As a test of the program alone, VASP made r²SCAN+rVV10 single points on the same structures for 1099 steps of smaller fragments without spin. Its barriers differed from our DFT code's by a mean 0.004 eV (0.6% of their mean size), and by at most 0.03."], "outcome": "The top is a saddle that was converged on DFT's forces, with a negative curvature along its mode. DFT relaxations from its two sides gave the structures before and after it. Those could stop at 0.05 eV/Å, so either may be a shelf and no true minimum.", "top_above_the_reactants_eV": {"rev-vdW-DF2": 0.58, "r²SCAN+rVV10": 0.63, "optB88-vdW": 0.56, "RPBE": 0.5, "range": "0.13 eV, 23% of their mean size (0.07 eV without RPBE)"}, "top_above_the_free_molecule_eV": {"rev-vdW-DF2": -1.98, "r²SCAN+rVV10": -2.3, "optB88-vdW": -1.89, "RPBE": -0.13, "range": "2.17 eV, 138% of their mean size (0.41 eV without RPBE)", "signs": "agree"}, "reaction_energy_eV": {"rev-vdW-DF2": -1.23, "r²SCAN+rVV10": -1.29, "optB88-vdW": -1.36, "RPBE": -1.26, "range": "0.13 eV, 10% of their mean size (0.13 eV without RPBE)", "signs": "agree"}, "rates": {"about": "By transition-state theory, at kT/h over the highest in free energy of the top and the two sides, with no tunnelling, diffusion or count of equivalent paths. Where two fragments meet, a constant is per site, and is to be multiplied by both coverages. The adsorbate's atoms vibrate harmonically on a rigid slab, with imaginary modes and those under 50 cm⁻¹ raised to that, which understates the entropy of what is loosely bound.", "°C": [200, 300, 400], "forward": {"rev-vdW-DF2_zero_point_change_to_the_top_eV": -0.15, "rev-vdW-DF2_prefactor_over_the_top_at_300_°C_per_s": "2.0e+13", "log10_rate_constant_per_s": {"rev-vdW-DF2": [8.6, 9.5, 10.2], "r²SCAN+rVV10": [8.1, 9.1, 9.8], "optB88-vdW": [8.8, 9.7, 10.3], "RPBE": [9.5, 10.2, 10.8], "range": [1.4, 1.1, 1.0], "range_without_RPBE": [0.7, 0.6, 0.5]}}, "backward": {"rev-vdW-DF2_zero_point_change_to_the_top_eV": -0.06, "rev-vdW-DF2_prefactor_over_the_top_at_300_°C_per_s": "6.8e+12", "log10_rate_constant_per_s": {"rev-vdW-DF2": [-5.9, -2.6, -0.2], "r²SCAN+rVV10": [-7.0, -3.5, -1.0], "optB88-vdW": [-7.0, -3.5, -1.0], "RPBE": [-5.3, -2.1, 0.2], "range": [1.7, 1.4, 1.2], "range_without_RPBE": [1.1, 0.9, 0.8]}}, "from_the_gas": {"about": "Of an ideal gas that is trapped at every collision, and then either leaves or takes this step, on 15 sites a nm².", "collisions_per_site_and_s_at_10_Pa": [8100.0, 7300.0, 6800.0], "log10_chance_per_collision": {"rev-vdW-DF2": [0.0, 0.0, 0.0], "r²SCAN+rVV10": [0.0, 0.0, 0.0], "optB88-vdW": [0.0, 0.0, 0.0], "RPBE": [-3.5, -3.9, -4.2], "range": [3.5, 3.9, 4.2], "range_without_RPBE": [0.0, 0.0, 0.0]}}}, "in_rev-vdW-DF2": {"apart": {"Hacac*": "H to 1 Mo (×2); C to 2 Mo (×2); O to 1 Mo (×2); C to 1 Mo (×2)", "acac*": "C to 1 Mo (×2); O to 2 Mo (×2); C to 2 Mo", "H*": "H to 3 Mo"}, "along_the_path": {"before": {"eV_against_the_top_on_the_structures_mesh": -0.17, "parting_O14–H15_Å": 1.0, "bonded": "C to 2 Mo (×2); O to 2 Mo; C to 1 Mo; O to 1 Mo"}, "top": {"eV_against_the_top_on_the_structures_mesh": 0.0, "parting_O14–H15_Å": 1.24, "bonded": "C to 2 Mo (×3); O to 2 Mo; O to 1 Mo"}, "after": {"eV_against_the_top_on_the_structures_mesh": -1.44, "parting_O14–H15_Å": 2.62, "bonded": "C to 2 Mo (×3); O to 2 Mo (×2); H to 1 Mo; H to 3 Mo"}}, "at_the_top": {"bonds_to_the_slab_Å": {"C5–Mo(s)": [2.43, 2.46], "O6–Mo(s)": [2.14, 2.15], "C7–Mo(s)": [2.19, 2.68], "C9–Mo(s)": [2.44, 2.54], "O14–Mo(s)": [2.23]}, "own_bonds_Å": {"C1–C5": 1.52, "C5–O6": 1.4, "C5–C7": 1.48, "C7–C9": 1.47, "C9–C10": 1.51, "C9–O14": 1.39, "O14–H15": 1.24}, "bader_charge_e": -1.5, "bader_charges_e": {"C1": 0.03, "C5": 0.28, "O6": -1.08, "C7": -0.28, "C9": 0.32, "C10": 0.03, "O14": -1.02}, "work_function_eV": {"clean": 4.84, "with_it": 4.28}, "d_band_centre_of_the_bonded_atoms_when_clean_eV": -0.21, "largest_move_of_a_slab_atom_Å": 0.15, "wavenumbers_cm-1": "1233i 103 108 132 151 195 212 221 255 299 314 323 403 439 471 518 537 556 697 815 831 906 951 957 993 1008 1069 1075 1122 1174 1230 1277 1344 1356 1405 1414 1427 1437 2707 2909 2917 2982 2988 3015 3076", "structure_Å": "C1 0.00 0.00 3.22; H2 0.72 0.82 3.34; H3 0.57 -0.92 3.04; H4 -0.57 -0.12 4.16; C5 -0.97 0.22 2.07; O6 -1.55 -1.00 1.71; C7 -1.89 1.37 2.02; H8 -2.96 1.18 2.28; C9 -1.41 2.75 2.16; C10 -0.25 3.19 3.02; H11 0.70 2.70 2.76; H12 -0.11 4.28 2.90; H13 -0.47 2.99 4.09; O14 -2.41 3.72 2.21; H15 -3.33 3.31 1.49; Mo(s) -0.93 1.60 0.07; Mo(s) -0.10 -1.02 0.14; Mo(s) -2.88 -0.99 0.02; Mo(s) -3.73 1.59 0.08; Mo(s) -1.88 4.13 0.08"}}, "notes": ["No barrier was sought between the gas and its adsorbed state."], "run_times": ["a search for a fragment's poses with the learned potential PET-MAD (79 atoms): 488 s on 16 vCPUs (AMD EPYC).", "a search for a step's saddles with the learned potential PET-MAD (79 atoms): 873 s on 16 vCPUs (Intel Xeon).", "rev-vdW-DF2 search for a saddle and its ends in our DFT code, with the learned potential PET-MAD choosing the steps, 2 runs (79 atoms): 575 to 831 s each on 16 vCPUs (AMD EPYC, Intel Xeon).", "rev-vdW-DF2 relaxation of a slab in our DFT code (64 atoms): 29 s on 16 vCPUs (AMD EPYC).", "rev-vdW-DF2 single point on a slab in our DFT code, with a search for lower electronic states, 3 runs (64 to 79 atoms): 20 to 307 s each on 16 vCPUs (AMD EPYC).", "r²SCAN+rVV10 single point on a slab in our DFT code, with a search for lower electronic states, 2 runs (64 to 79 atoms): 166 to 658 s each on 16 vCPUs (AMD EPYC, Intel Xeon).", "optB88-vdW single point on a slab in our DFT code, with a search for lower electronic states, 2 runs (64 to 79 atoms): 41 to 58 s each on 16 vCPUs (AMD EPYC).", "RPBE single point on a slab in our DFT code, with a search for lower electronic states, 2 runs (64 to 79 atoms): 45 to 47 s each on 16 vCPUs (AMD EPYC).", "searches for saddles and their ends with a learned potential, and not DFT (79 atoms): 14 s on one shared H100.", "rev-vdW-DF2 force constants of an adsorbate by finite differences in our DFT code, 3 runs (79 atoms): 437 to 1,931 s each on 16 vCPUs (AMD EPYC, Intel Xeon)."]}